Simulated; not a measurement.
{"formula": "RbHoS2", "space_group": "R-3m", "property": "Bader charges", "method": {"name": "r²SCAN+rVV10, with Bader's analysis of the density", "program": "our DFT code", "known_error": "In our tests on ten compounds of lanthanides with 4f in the core, our DFT code's charge on the lanthanide was 0.03 to 0.08 e higher than VASP's, and no other element's differed by more."}, "notes": ["A Bader charge is not an oxidation state: in a salt it's usually smaller, and in an alloy it also counts how the atoms share the space.", "Our own script averages the atoms' charges, and gives any maximum of the density on a bond between two like atoms of a non-metal or metalloid to those atoms.", "The remaining notes are on the crystal's structure and ground state.", "Ho is calculated as trivalent, with its 4f electrons held in the core, so their moment and levels are left out. Its PAW file is pslibrary's, regenerated with an added f projector that was set by agreement with VASP.", "The gap in r²SCAN+rVV10 is usually too narrow, but the 4f levels that are left out, above all Pr's and Tb's, can really lie inside a wide gap, and make the real one narrower still."], "values": {"mean_charges_e": {"Rb": 0.8, "Ho": 1.97, "S": -1.39}, "mean_basin_volumes_Å3": {"Rb": 26.9, "Ho": 15.3, "S": 32.0}}, "structure": {"cell": {"a": 4.016, "c": 22.819}, "sites": [["Rb", "3a", 0, 0, 0], ["Ho", "3b", 0, 0, 0.5], ["S", "6c", 0, 0, 0.231]], "relaxed_in": "r²SCAN+rVV10", "starting_structure": "a measured one from the Crystallography Open Database"}, "ground_state": {"method": "r²SCAN+rVV10", "program": "our DFT code", "energy_above_hull_meV_per_atom": 0, "magnetic_order_without_4f_moments": "none"}, "run_times": {"this_property": ["Our DFT code, r²SCAN+rVV10 single point with Bader charges (4 atoms, 400 k-points): 8 s on 4 vCPUs (AMD EPYC)."]}}